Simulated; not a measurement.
{"formula": "Rb6Ti2O7", "space_group": "P2_1/c", "property": "Bader charges", "method": {"name": "r²SCAN, with Bader's analysis of the density", "program": "our DFT code", "known_error": "In our tests on over 100 crystals, our DFT code's and VASP's mean charges of an element differed by 0.01 e in the median, and by about 0.3 e at most, in perchlorates, where our DFT code's match a calculation with all the electrons."}, "notes": ["A Bader charge is not an oxidation state: in a salt it's usually smaller, and in an alloy it also counts how the atoms share the space.", "Our own script averages the atoms' charges, and gives any maximum of the density on a bond between two like atoms of a non-metal or metalloid to those atoms.", "The remaining notes are on the crystal's structure and ground state.", "In a wide-gap oxide of Ti, V, Nb, Ta, Mo or W, the gap in r²SCAN is typically 0 to 15% below the measured edge of absorption, by our tests."], "caution": "The crystal's structure or ground state is in some doubt; see the notes after the results.", "values": {"mean_charges_e": {"Rb": 0.84, "Ti": 2.15, "O": -1.33}, "mean_basin_volumes_Å3": {"Rb": 26.7, "Ti": 8.4, "O": 19.5}}, "structure": {"cell": {"a": 6.847, "b": 9.621, "c": 11.651, "beta": 123.82}, "sites": [["Rb", "4e", 0.0954, 0.2102, 0.2186], ["Rb", "4e", 0.2954, 0.5248, 0.0485], ["Rb", "4e", 0.4553, 0.1518, 0.0746], ["Ti", "4e", 0.1834, 0.6398, 0.6309], ["O", "2a", 0, 0, 0], ["O", "4e", -0.0015, 0.2072, 0.4274], ["O", "4e", 0.2506, 0.5918, 0.7984], ["O", "4e", 0.449, 0.6679, 0.6356]], "relaxed_in": "r²SCAN", "starting_structure": "a calculated one from the Materials Project"}, "ground_state": {"method": "r²SCAN", "program": "our DFT code", "energy_above_hull_meV_per_atom": 0, "magnetic_order": "none"}, "notes_on_the_results": {"notes": ["The remaining notes are on the crystal's structure and ground state.", "Learned potentials relaxed some other structures of this formula and put them higher, and DFT didn't calculate them, so one may still be lower."]}, "run_times": {"this_property": ["Our DFT code, r²SCAN single point with Bader charges (30 atoms, 60 k-points): 34 s on 16 vCPUs (Intel Xeon)."]}}